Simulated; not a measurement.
{"formula": "Ba2SmInSe5", "space_group": "Cmc2_1", "property": "relaxed structure and ground state", "method": {"name": "rVV10", "program": "VASP 6.6.1", "in_general": "The crystal is relaxed with density functional theory in VASP, a plane-wave PAW code, using rVV10, a nonlocal van der Waals functional, with spin. DFT starts from a learned potential's guess (PET-MAD or PET-OMat) where that lies near the starting structure, and from the starting structure too where the guess goes far. A few collinear magnetic orders are tried wherever a moment survives, and the relaxation keeps the starting symmetry unless such an order lowers it. All this is at 0 K, for perfectly ordered crystals, without zero-point energy, spin–orbit coupling or a Hubbard U. VASP gives the energies, forces and stresses, and our own optimiser moves the atoms and the cell, with the stress corrected for the finite cutoff.", "caveats": ["Sm's empty 4f level may really lie below the conduction band, and narrow the gap.", "Holding 4f in the core can leave false steps in formation energy against La and Lu, which keep it in the valence. We haven't measured them in rVV10. A frozen 4f shell overstates the lanthanides' contraction. In our r²SCAN tests against measured cells, insulators' volumes were typically 2% too large with Pr or Nd and 1 to 2% too small with Dy to Tm, against 0.5% too large with Y, La or Lu.", "Our PAW files hold the 4f electrons of Sm in the core, as those of a trivalent ion, so its 4f moments and levels are left out unless a method treats that shell by name."]}, "notes": ["Sm is calculated as trivalent, with its 4f electrons held in the core, so their moment and levels are left out."], "structure": {"cell": {"a": 4.356, "b": 19.151, "c": 13.446}, "sites": [["Ba", "4a", 0, 0.1165, 0], ["Ba", "4a", 0, 0.1319, 0.3678], ["Sm", "4a", 0, 0.2112, 0.6654], ["In", "4a", 0, 0.4506, 0.2443], ["Se", "4a", 0, 0.0479, 0.6285], ["Se", "4a", 0, 0.2905, 0.0205], ["Se", "4a", 0, 0.3145, 0.3174], ["Se", "4a", 0, 0.3591, 0.6816], ["Se", "4a", 0, 0.4939, 0.919]], "relaxed_in": "rVV10", "starting_structure": "a measured one from the Crystallography Open Database", "before_relaxation": {"space_group": "Cmc2_1", "cell": {"a": 4.287, "b": 18.805, "c": 13.25}, "sites": [["Ba", "4a", 0, 0.1162, 0], ["Ba", "4a", 0, 0.1312, 0.3675], ["Sm", "4a", 0, 0.2108, 0.6642], ["In", "4a", 0, 0.4486, 0.2447], ["Se", "4a", 0, 0.0481, 0.6324], ["Se", "4a", 0, 0.291, 0.0208], ["Se", "4a", 0, 0.3143, 0.3153], ["Se", "4a", 0, 0.3588, 0.6814], ["Se", "4a", 0, 0.4948, 0.9163]]}}, "values": {"volume_Å3_per_atom": 31.16, "density_g_per_cm3": 5.53, "formation_energy_eV_per_atom": -1.651, "band_gap_eV": 0.84, "least_direct_gap_eV": 0.84, "magnetic_order_without_4f_moments": "none"}, "measured": ["Measured at 153 K: a = 4.287 Å, b = 18.805 Å and c = 13.250 Å (Yin et al., Inorganic Chemistry, 2012; COD 4329520). The relaxed volume is 5.0% larger. In the measured cell, the relaxed fractional coordinates put every atom within 0.06 Å of its measured place."], "notes_on_the_results": {"notes": ["Relaxed Ba₂SmInSe₅: space group Cmc2_1, 18 atoms in the primitive cell, 31.16 Å³ per atom, 5.53 g/cm³", "Neighbours: Ba1 and Ba2 have 8 Se at 3.30 to 3.86 Å. Sm has 6 Se at 2.84 to 3.16 Å [SmSe₆ octahedron, uneven bonds, angles 83 to 96°]. In has 4 Se (1 at 2.58, 2 at 2.68 and 1 at 2.79 Å) [InSe₄, with angles of 94, 102, 109 and 122°]. Se1 has 2 In at 2.68 Å (109° apart), 1 Sm at 3.16 Å and 2 Ba at 3.59 and 3.86 Å. Se2 has 2 Sm at 2.92 Å (96° apart) and 3 Ba at 3.34 Å. Se3 has 1 In at 2.79 Å, 2 Sm at 3.03 Å and 3 Ba (2 at 3.54 and 1 at 3.56 Å). Se4 has 1 Sm at 2.84 Å and 4 Ba (2 at 3.30 and 2 at 3.32 Å). Se5 has 1 In at 2.58 Å and 4 Ba (2 at 3.32 and 2 at 3.38 Å). The shortest Sm–In distance is 3.93 Å.", "Formation energy: −1.651 eV per atom, from bcc Ba (space group Im-3m), rhombohedral Sm (space group R-3m), fcc In (space group Fm-3m, not its usual form) and trigonal Se (space group P3_121).", "Holding 4f in the core can leave false steps in formation energy against La and Lu, which keep it in the valence. We haven't measured them in rVV10. A frozen 4f shell overstates the lanthanides' contraction. In our r²SCAN tests against measured cells, insulators' volumes were typically 2% too large with Pr or Nd and 1 to 2% too small with Dy to Tm, against 0.5% too large with Y, La or Lu. Sm's empty 4f level may really lie below the conduction band, and narrow the gap.", "Magnetism: no moments survive from a start with parallel spins. Sm's 4f moment is left out, since its 4f electrons are held in the core.", "Band gap (rVV10): 0.84 eV, direct, at Γ."]}, "run_times": {"this_calculation": ["The learned potential PET-OMat, first guess at the structure, which DFT may not use (18 atoms): 9 s on 4 vCPUs (AMD EPYC).", "VASP, rVV10 single point, 3 runs (18 atoms): from 1.7 min (10 k-points, spin-polarised, light settings) to 4.5 min (80 k-points) on 32 vCPUs (AMD EPYC), summing to 8.9 min.", "The learned potential PET-OMat, finite-difference Hessian to precondition DFT's relaxation (18 atoms): 8 s on 4 vCPUs (Intel Xeon).", "VASP, rVV10 relaxation (18 atoms, 20 k-points, 4 steps): 5.4 min on 32 vCPUs (AMD EPYC).", "VASP, rVV10 single point with band energies (18 atoms, 40 k-points, bands at 54 k-points): 7.0 min on 32 vCPUs (AMD EPYC).", "Together these used 11 vCPU-hours."]}}